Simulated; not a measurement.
{"formula": "MoCoP2", "space_group": "P6_3/mmc", "property": "plasma frequency and Fermi velocity", "method": {"name": "r²SCAN", "program": "The DFT code and BoltzTraP2 26.3.1", "known_error": "In our tests on 28 metals, its plasma frequencies missed the measured ones by 13% in the median and were mostly too high, most of all in the magnets Fe and FeSn, at 1.7 and 2.6 times the measured."}, "caution": "Some of these results are doubtful; see the notes after them.", "values": {"plasma_frequency_eV": null, "rms_fermi_velocity_1e5_m_per_s": null, "resistivity_times_mean_free_path_1e-16_ohm_m2": null}, "structure": {"cell": {"a": 3.294, "c": 11.11}, "sites": [["Mo", "2b", 0, 0, 0.25], ["Co", "2a", 0, 0, 0], ["P", "4f", "1/3", "2/3", 0.1086]], "relaxed_in": "r²SCAN", "starting_structure": "a calculated one from the Materials Project"}, "ground_state": {"method": "r²SCAN", "program": "dft", "energy_above_hull_meV_per_atom": 0, "magnetic_order": "none"}, "notes_on_the_results": {"notes": ["BoltzTraP2 interpolated the bands from 2520 irreducible k-points. The sums over the Fermi surface are at 300 K, without spin–orbit coupling. The plasma frequency is Drude's, unscreened. All electrons are taken to have one mean free path λ, which isn't calculated. Correlations that make electrons heavier are left out. The figures below failed a check, so they are only a guide, and aren't given as values.", "The plasma frequency is 4.21 eV in the ab plane and 4.29 along c, with a root mean square of 4.24. The root-mean-square velocity is 4.46 × 10⁵ m/s.", "The resistivity times λ is 12.2 × 10⁻¹⁶ Ω m² in the ab plane and 14.0 along c, with a harmonic mean of 12.8.", "These figures aren't settled: between the two densest k-meshes that were used, the lowest, the middle and the highest plasma frequency differ by 0.00, 0.00 and 0.88 eV, and their root mean square by 8%.", "These figures fail our check of the slopes at some points, where the interpolated ones are about 7% too shallow.", "The remaining notes are on the crystal's structure and ground state.", "Learned potentials relaxed some other structures of this formula and put them higher, and DFT didn't calculate them, so one may still be lower."]}, "run_times": {"this_property": ["r²SCAN single point with band energies, 2 runs (8 atoms, 576 k-points): 8 s (bands at 72 k-points) and 11 s (bands at 176 k-points) on 4 vCPUs (AMD EPYC).", "r²SCAN single point with band energies, 8 runs (8 atoms, 576 k-points): from 4 s (bands at 320 k-points) to 17 s (bands at 1,260 k-points) on 16 vCPUs (AMD EPYC), summing to 72 s.", "BoltzTraP2, band interpolation and Boltzmann transport, 5 runs (8 atoms): from 4 s (4 bands, 72 irreducible k-points) to 50 s (5 bands, 2,520 irreducible k-points) on 4 vCPUs (Intel Xeon), summing to 75 s.", "Together these used 25 vCPU-minutes."]}}